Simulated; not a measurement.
{"material": "amorphous SiO₂/largely crystalline HfO₂ with an oxide layer of 50% Ga and 50% Sr", "family": "dipole layers between amorphous silica and largely crystalline hafnia", "design": {"dopant": "Sr", "codopant": "Ga", "share": 50}, "added_cations_1e14_per_cm2": {"Ga": 3.63, "Sr": 3.63}, "method": "Learned potentials made this structure. NEP89 quenched the two films, and PET-MAD relaxed them, and then, with every mass set to 25 u, melted the middle of the stack at 5000 K, held it at 3200 K for 4.5 ps, cooled it to 1400 K in 9 ps and then to 100 K, and relaxed it. r²SCAN at 500 eV (PAW, Γ point, dipole correction) then relaxed it for up to 12 steps, towards 0.12 eV/Å. Atoms tagged 0 stayed where the potentials put them, and those tagged 2 moved as one body. The undoped stacks' and crystalline oxides' values were calculated beforehand in the DFT code, with the same PAW files. A threshold shift is the vacuum step of a blank, which is the same stack with a layer of HfO₂, less this stack's.", "check_against_measurements": "This method missed its check: for six elements, differences between mean shifts were 0.32 V off, where 0.25 was allowed and predicting no change gives 0.44. That supports a large change's direction, and not its size. The other quantities are unchecked. No measured shift was compared for Ga. Measured with Sr alone, in other stacks: the most negative of five caps of unknown dose (Kirsch et al., Applied Physics Letters, 2008), whose shifts were 0.25 to 0.6 V in size (Sivasubramani et al., VLSI Symposium 2007).", "limits": "There is no silicon channel, gate metal or fixed charge, and the layer was put at the interface by hand. The potentials have no explicit long-range electrostatics. PET-MAD's energies favour large dipoles more than r²SCAN's do, so it probably exaggerates differences between layers. The slab's free faces can set its gap. The melt's height is fixed by an assumed volume for each oxide, which the added thickness mostly repeats.", "note": "This is one small glass. Its step scatters from glass to glass by 0.6 to 1.2 V, depending on the layer, so only the mean of many is a prediction. A state's shares are as the DFT code divides it among the atoms, and another division would give other shares.", "zero_of_the_shifts": "The blank only adds HfO₂ to HfO₂, which should shift nothing, yet its vacuum step lies 0.26 ± 0.05 V from that of the stack with no layer, for an unknown cause. So the zero of these shifts is unsure by about that much, and those from the blank were mostly more negative than the measured ones.", "threshold_shift_of_all_cells_V": {"mean": -0.615, "standard_error": 0.08, "cells": 128, "mean_from_the_stack_with_no_layer": -0.35}, "r2SCAN": {"vacuum_step_hafnia_less_silica_eV": -0.407, "slab_gap_eV": 4.206, "highest_filled_state_shares": {"Si": 0.0, "O": 0.95, "Hf": 0.05, "Sr": 0.0, "Ga": 0.0}, "lowest_empty_state_shares": {"Si": 0.1, "O": 0.61, "Hf": 0.11, "Sr": 0.06, "Ga": 0.12}, "threshold_shift_V": -1.425, "largest_force_left_eV_per_angstrom": 0.07, "dopants": {"Ga": {"effective_coordination_number": 4.09, "oxygen_bond_angstrom": 1.867, "share_of_its_oxygens_on_Si": 0.5, "share_of_its_oxygens_on_Hf": 0.5}, "Sr": {"effective_coordination_number": 6.22, "oxygen_bond_angstrom": 2.602, "share_of_its_oxygens_on_Si": 0.44, "share_of_its_oxygens_on_Hf": 0.6}}, "Si_O_Si_bridges": 42, "oxygens_on_one_Si": 12, "O_O_bonds": 0}, "structure_from_the_learned_potentials": {"cell_angstrom": [10.5, 10.5, 29.0], "elements": "Si O O O O Si O Si O O O O O O O O Si O O O O Si Si O Si Si Si Si O O O O O O O O O Si O O O Si Si O O O Si O Si Si Si Si O O Si O O O O O O O Si Si O O Si Si O Si O O Hf O O O Hf O O Hf O Hf Hf Hf O O O Hf Hf Hf O O O O O O O O O O O Hf O Hf Hf O O O Hf Hf O Hf O Hf O O O O O Hf Hf O O O O O Hf O O O O Hf Hf O Hf O O O O O O O Hf Hf O Sr O Sr O O O O Ga Sr Ga O O Ga O Ga O Sr", "tags": "111110011001101000000000011101110111111111001001100110110110101100000001212111111121211212121212122122221121111111212222212221112212211122221222111111111111111111", "positions_angstrom": [[2.519, 9.994, 11.108], [6.142, 4.158, 11.636], [9.114, 3.458, 13.371], [2.083, 8.539, 10.539], [4.063, 10.338, 10.548], [8.188, 0.898, 6.872], [1.486, 5.811, 5.223], [2.404, 5.278, 12.933], [10.349, 7.346, 11.407], [5.612, 6.841, 7.219], [10.018, 4.666, 8.482], [8.031, 3.166, 9.977], [6.691, 6.661, 13.672], [2.063, 1.444, 7.843], [8.991, 9.21, 10.239], [3.98, 1.221, 5.894], [5.26, 0.381, 6.465], [0.76, 6.857, 7.538], [5.217, 0.581, 8.065], [10.128, 4.132, 5.976], [8.543, 2.496, 7.198], [6.962, 6.324, 8.018], [1.515, 7.2, 6.132], [6.756, 0.891, 6.06], [4.861, 9.972, 9.174], [1.39, 7.134, 10.919], [9.387, 2.312, 10.387], [8.996, 1.793, 13.301], [9.312, 0.175, 5.898], [3.584, 4.229, 12.556], [8.671, 5.166, 11.511], [2.432, 6.576, 11.999], [3.102, 7.544, 6.346], [10.37, 9.627, 12.547], [5.115, 2.108, 13.092], [2.482, 10.31, 12.684], [6.32, 9.508, 9.83], [9.906, 4.314, 12.208], [1.593, 0.448, 10.203], [10.123, 1.541, 9.176], [6.793, 5.526, 9.47], [5.124, 3.68, 12.853], [1.259, 4.335, 5.936], [4.125, 8.691, 8.48], [1.437, 5.945, 9.803], [7.865, 5.227, 7.152], [2.407, 1.551, 6.213], [7.956, 8.682, 12.449], [6.508, 5.615, 14.852], [0.943, 5.465, 8.359], [9.067, 4.085, 7.231], [7.806, 9.161, 9.166], [5.728, 4.283, 14.296], [0.387, 9.993, 7.762], [9.411, 8.678, 11.73], [0.611, 7.412, 15.062], [1.448, 0.438, 5.517], [8.9, 1.399, 11.674], [5.713, 9.278, 14.618], [7.754, 7.709, 8.451], [10.471, 3.328, 11.05], [8.077, 10.421, 8.217], [7.385, 4.545, 10.656], [2.112, 6.862, 15.446], [0.643, 8.482, 5.579], [5.111, 9.277, 6.14], [0.287, 9.986, 6.139], [4.492, 8.036, 7.024], [2.027, 2.975, 5.479], [0.948, 0.635, 8.763], [1.867, 4.512, 7.439], [0.778, 4.84, 12.942], [8.514, 9.684, 22.239], [6.185, 2.648, 19.798], [4.633, 9.677, 23.725], [9.041, 2.652, 19.875], [10.215, 0.589, 19.684], [6.106, 9.726, 19.736], [8.917, 2.387, 16.639], [2.246, 6.078, 18.567], [9.63, 10.406, 17.662], [4.803, 8.014, 19.6], [0.679, 0.923, 23.336], [10.069, 8.57, 16.349], [7.398, 0.935, 21.955], [8.794, 4.732, 18.083], [8.648, 9.624, 20.01], [5.93, 0.93, 23.349], [7.227, 6.065, 17.645], [3.271, 6.168, 22.244], [3.414, 7.695, 18.262], [1.824, 9.67, 23.763], [6.014, 6.287, 19.273], [4.633, 6.172, 23.726], [3.622, 6.09, 20.185], [1.825, 6.168, 23.763], [8.324, 8.707, 15.517], [7.078, 6.184, 23.777], [1.828, 2.669, 23.762], [8.751, 6.234, 20.183], [4.683, 4.428, 21.761], [0.681, 7.921, 23.34], [4.679, 0.925, 21.764], [0.68, 4.42, 23.339], [2.452, 2.726, 18.072], [0.747, 10.111, 15.6], [4.636, 2.68, 23.718], [1.054, 4.181, 18.596], [7.712, 2.812, 18.264], [10.011, 7.875, 19.618], [5.852, 8.522, 17.558], [4.934, 0.995, 19.611], [1.322, 2.364, 16.436], [9.998, 4.648, 19.714], [9.926, 0.935, 21.752], [3.587, 2.686, 20.076], [9.93, 7.929, 21.756], [4.683, 7.92, 21.767], [9.883, 9.684, 23.71], [5.93, 4.43, 23.351], [8.516, 6.184, 22.244], [7.865, 5.347, 15.712], [7.401, 7.932, 21.959], [7.079, 2.681, 23.771], [7.076, 9.682, 23.768], [3.642, 9.763, 20.076], [4.978, 4.402, 19.582], [0.656, 7.815, 17.888], [2.152, 0.92, 21.948], [9.884, 6.178, 23.718], [1.297, 1.417, 18.995], [8.514, 2.685, 22.24], [3.269, 9.671, 22.246], [0.736, 9.476, 19.951], [7.448, 9.616, 18.256], [0.778, 6.283, 19.963], [9.928, 4.432, 21.755], [2.156, 7.919, 21.954], [7.401, 4.437, 21.96], [2.152, 4.42, 21.949], [3.954, 1.262, 17.838], [9.886, 2.68, 23.712], [5.932, 7.928, 23.353], [3.269, 2.672, 22.241], [6.314, 4.181, 17.817], [5.936, 1.579, 15.439], [8.548, 7.777, 17.977], [10.241, 4.405, 15.914], [7.706, 1.157, 13.954], [1.803, 5.806, 16.627], [6.833, 0.983, 17.8], [2.762, 5.823, 14.382], [7.265, 8.337, 14.109], [2.308, 9.778, 17.959], [0.959, 10.392, 13.734], [5.684, 6.391, 16.084], [3.14, 8.11, 15.673], [4.963, 8.145, 15.925], [3.607, 4.474, 18.138], [10.343, 1.256, 16.226], [10.389, 1.413, 14.091], [6.192, 0.16, 12.239]]}, "structure_after_r2SCAN": {"cell_angstrom": [10.5, 10.5, 29.0], "elements": "Si O O O O Si O Si O O O O O O O O Si O O O O Si Si O Si Si Si Si O O O O O O O O O Si O O O Si Si O O O Si O Si Si Si Si O O Si O O O O O O O Si Si O O Si Si O Si O O Hf O O O Hf O O Hf O Hf Hf Hf O O O Hf Hf Hf O O O O O O O O O O O Hf O Hf Hf O O O Hf Hf O Hf O Hf O O O O O Hf Hf O O O O O Hf O O O O Hf Hf O Hf O O O O O O O Hf Hf O Sr O Sr O O O O Ga Sr Ga O O Ga O Ga O Sr", "tags": "111110011001101000000000011101110111111111001001100110110110101100000001212111111121211212121212122122221121111111212222212221112212211122221222111111111111111111", "positions_angstrom": [[2.534, 9.948, 11.067], [6.19, 4.024, 11.565], [9.249, 3.341, 13.352], [2.136, 8.486, 10.494], [4.06, 10.337, 10.526], [8.188, 0.898, 6.872], [1.486, 5.811, 5.223], [2.506, 5.157, 12.815], [10.402, 7.248, 11.313], [5.612, 6.841, 7.219], [10.018, 4.666, 8.482], [8.076, 3.127, 9.922], [6.887, 6.346, 13.525], [2.063, 1.444, 7.843], [9.047, 9.178, 10.176], [3.98, 1.221, 5.894], [5.26, 0.381, 6.465], [0.76, 6.857, 7.538], [5.217, 0.581, 8.065], [10.128, 4.132, 5.976], [8.543, 2.496, 7.198], [6.962, 6.324, 8.018], [1.515, 7.2, 6.132], [6.756, 0.891, 6.06], [4.861, 9.972, 9.174], [1.461, 7.078, 10.888], [9.408, 2.266, 10.365], [9.029, 1.683, 13.276], [9.312, 0.175, 5.898], [3.646, 4.095, 12.366], [8.714, 5.071, 11.51], [2.502, 6.521, 11.972], [3.102, 7.544, 6.346], [10.446, 9.512, 12.446], [5.097, 1.949, 13.004], [2.552, 10.22, 12.646], [6.323, 9.494, 9.828], [9.974, 4.231, 12.174], [1.575, 0.402, 10.201], [10.126, 1.529, 9.129], [6.832, 5.506, 9.469], [5.156, 3.511, 12.739], [1.259, 4.335, 5.936], [4.125, 8.691, 8.48], [1.528, 5.891, 9.775], [7.865, 5.227, 7.152], [2.407, 1.551, 6.213], [8.021, 8.517, 12.349], [6.678, 5.338, 14.731], [0.943, 5.465, 8.359], [9.067, 4.085, 7.231], [7.812, 9.16, 9.164], [5.781, 4.065, 14.203], [0.387, 9.993, 7.762], [9.467, 8.58, 11.637], [0.81, 7.133, 14.93], [1.448, 0.438, 5.517], [8.961, 1.336, 11.642], [5.844, 8.913, 14.485], [7.754, 7.709, 8.451], [10.518, 3.273, 10.99], [8.077, 10.421, 8.217], [7.431, 4.487, 10.626], [2.302, 6.604, 15.349], [0.643, 8.482, 5.579], [5.111, 9.277, 6.14], [0.287, 9.986, 6.139], [4.492, 8.036, 7.024], [2.027, 2.975, 5.479], [0.948, 0.635, 8.763], [1.867, 4.512, 7.439], [0.875, 4.747, 12.868], [8.834, 9.337, 22.078], [6.474, 2.335, 19.695], [4.953, 9.33, 23.564], [9.349, 2.314, 19.742], [10.499, 0.243, 19.538], [6.422, 9.387, 19.633], [9.166, 2.102, 16.556], [2.549, 5.708, 18.418], [9.828, 10.108, 17.527], [5.099, 7.687, 19.446], [0.999, 0.575, 23.175], [10.264, 8.281, 16.212], [7.719, 0.588, 21.795], [9.064, 4.412, 17.94], [8.952, 9.282, 19.855], [6.25, 0.583, 23.188], [7.507, 5.729, 17.505], [3.591, 5.821, 22.084], [3.706, 7.333, 18.109], [2.144, 9.323, 23.602], [6.3, 5.935, 19.107], [4.953, 5.824, 23.566], [3.922, 5.722, 20.021], [2.145, 5.82, 23.603], [8.526, 8.395, 15.357], [7.398, 5.836, 23.616], [2.148, 2.322, 23.602], [9.047, 5.901, 20.018], [5.003, 4.08, 21.601], [1.001, 7.573, 23.179], [4.999, 0.578, 21.603], [1.0, 4.073, 23.178], [2.721, 2.38, 17.904], [0.919, 9.857, 15.477], [4.956, 2.332, 23.558], [1.359, 3.822, 18.484], [7.989, 2.486, 18.172], [10.297, 7.546, 19.457], [6.082, 8.251, 17.441], [5.25, 0.66, 19.439], [1.577, 2.074, 16.26], [10.291, 4.317, 19.566], [10.246, 0.587, 21.591], [3.873, 2.333, 19.898], [10.25, 7.582, 21.596], [5.003, 7.572, 21.606], [10.203, 9.336, 23.549], [6.25, 4.083, 23.19], [8.836, 5.836, 22.084], [8.041, 4.999, 15.556], [7.721, 7.584, 21.798], [7.399, 2.334, 23.61], [7.396, 9.334, 23.608], [3.952, 9.434, 19.884], [5.253, 4.056, 19.424], [0.892, 7.547, 17.71], [2.472, 0.573, 21.787], [10.204, 5.831, 23.557], [1.562, 1.042, 18.767], [8.834, 2.337, 22.08], [3.589, 9.324, 22.085], [1.031, 9.142, 19.788], [7.711, 9.315, 18.114], [1.068, 5.954, 19.776], [10.248, 4.085, 21.595], [2.477, 7.572, 21.794], [7.721, 4.09, 21.8], [2.473, 4.072, 21.789], [4.261, 0.966, 17.638], [10.207, 2.333, 23.551], [6.252, 7.58, 23.193], [3.589, 2.324, 22.08], [6.574, 3.809, 17.635], [5.96, 1.74, 15.484], [8.791, 7.452, 17.804], [10.462, 4.102, 15.758], [7.701, 1.12, 13.921], [2.009, 5.504, 16.494], [7.053, 0.682, 17.726], [2.978, 5.604, 14.264], [7.413, 8.024, 13.999], [2.593, 9.424, 17.794], [1.023, 10.246, 13.656], [5.906, 6.113, 15.983], [3.321, 7.849, 15.595], [5.149, 7.846, 15.851], [3.896, 4.12, 17.948], [10.565, 0.977, 16.147], [10.412, 1.22, 14.051], [6.107, -0.104, 12.395]]}, "run_times": ["melt and quench of 2 cells with the learned potential PET-MAD, 64 runs (162 atoms): 2,303 to 5,479 s each on 4 vCPUs (AMD EPYC, Intel Xeon).", "r²SCAN relaxation, 128 runs (162 atoms): 106 to 926 s each on 16 vCPUs (AMD EPYC, Intel Xeon).", "HSE06 single point, 4 runs (162 atoms): 407 to 569 s each on 16 vCPUs (AMD EPYC)."]}